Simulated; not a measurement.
{"material": "amorphous SiO₂/largely crystalline HfO₂ with an oxide layer of 75% V and 25% Y", "family": "dipole layers between amorphous silica and largely crystalline hafnia", "design": {"dopant": "V", "codopant": "Y", "share": 25}, "added_cations_1e14_per_cm2": {"V": 5.44, "Y": 1.81}, "method": "Learned potentials made this structure. NEP89 quenched the two films, and PET-MAD relaxed them, and then, with every mass set to 25 u, melted the middle of the stack at 5000 K, held it at 3200 K for 4.5 ps, cooled it to 1400 K in 9 ps and then to 100 K, and relaxed it. r²SCAN at 500 eV (PAW, Γ point, dipole correction) then relaxed it for up to 12 steps, towards 0.12 eV/Å. Atoms tagged 0 stayed where the potentials put them, and those tagged 2 moved as one body. The undoped stacks' and crystalline oxides' values were calculated beforehand in the DFT code, with the same PAW files. A threshold shift is the vacuum step of a blank, which is the same stack with a layer of HfO₂, less this stack's.", "check_against_measurements": "This method missed its check: for six elements, differences between mean shifts were 0.32 V off, where 0.25 was allowed and predicting no change gives 0.44. That supports a large change's direction, and not its size. The other quantities are unchecked. No measured shift was compared for V. Measured with Y alone, in other stacks: −0.14 V for 0.1 nm of its oxide, and −0.22 V for 0.7 nm (Zheng et al., IEEE Transactions on Electron Devices, 2022).", "limits": "There is no silicon channel, gate metal or fixed charge, and the layer was put at the interface by hand. The potentials have no explicit long-range electrostatics. PET-MAD's energies favour large dipoles more than r²SCAN's do, so it probably exaggerates differences between layers. The slab's free faces can set its gap. The melt's height is fixed by an assumed volume for each oxide, which the added thickness mostly repeats.", "note": "This is one small glass. Its step scatters from glass to glass by 0.6 to 1.2 V, depending on the layer, so only the mean of many is a prediction. A state's shares are as the DFT code divides it among the atoms, and another division would give other shares.", "zero_of_the_shifts": "The blank only adds HfO₂ to HfO₂, which should shift nothing, yet its vacuum step lies 0.26 ± 0.05 V from that of the stack with no layer, for an unknown cause. So the zero of these shifts is unsure by about that much, and those from the blank were mostly more negative than the measured ones.", "threshold_shift_of_all_cells_V": {"mean": -0.318, "standard_error": 0.074, "cells": 126, "mean_from_the_stack_with_no_layer": -0.05}, "r2SCAN": {"vacuum_step_hafnia_less_silica_eV": -0.516, "slab_gap_eV": 1.523, "highest_filled_state_shares": {"O": 0.94, "Si": 0.0, "Hf": 0.05, "V": 0.0, "Y": 0.0}, "lowest_empty_state_shares": {"O": 0.24, "Si": 0.0, "Hf": 0.02, "V": 0.74, "Y": 0.0}, "threshold_shift_V": -1.072, "largest_force_left_eV_per_angstrom": 0.099, "dopants": {"V": {"effective_coordination_number": 3.86, "oxygen_bond_angstrom": 1.719, "share_of_its_oxygens_on_Si": 0.22, "share_of_its_oxygens_on_Hf": 0.57}, "Y": {"effective_coordination_number": 6.59, "oxygen_bond_angstrom": 2.295, "share_of_its_oxygens_on_Si": 0.0, "share_of_its_oxygens_on_Hf": 0.86}}, "Si_O_Si_bridges": 41, "oxygens_on_one_Si": 13, "O_O_bonds": 0}, "structure_from_the_learned_potentials": {"cell_angstrom": [10.5, 10.5, 30.0], "elements": "O Si O O Si O O O O O O O Si Si O O Si Si O O Si O O O O O O Si Si O Si Si O Si Si Si O Si O O O Si Si O O O O O Si Si O O Si Si O O O O O O Si O O O O Si O O O O Si O O O O Hf O O Hf O O O O O O O Hf O O O O O O Hf O O O O Hf O O O Hf Hf O O Hf Hf O O O O O O O O Hf O Hf O Hf Hf O Hf O Hf O Hf O Hf Hf O Hf O O Hf O Hf Hf O O Hf O Hf O V V O Y O O O O V O O V O O O O O V O O Y O V O O", "tags": "11101010001001110000010010011111101100010101111100010010000101001011001012222211221111222121212211221211112221111112122212222121211121212221121111111111111111111111111111", "positions_angstrom": [[3.885, 5.851, 12.103], [0.796, 8.131, 13.666], [9.004, 5.66, 12.785], [10.174, 3.996, 5.33], [8.606, 1.64, 12.601], [6.128, 1.006, 5.807], [6.959, 1.382, 10.455], [4.032, 7.667, 8.431], [0.287, 7.834, 7.645], [8.171, 8.088, 7.995], [7.322, 1.453, 13.534], [9.475, 1.37, 5.721], [5.433, 10.312, 6.702], [3.201, 4.064, 9.605], [9.688, 8.783, 10.021], [6.57, 0.377, 20.175], [9.619, 8.668, 8.395], [2.504, 10.096, 6.963], [2.319, 4.42, 5.708], [2.261, 8.677, 6.161], [0.765, 8.012, 6.101], [6.699, 7.188, 9.961], [1.303, 0.606, 6.59], [10.314, 9.224, 5.49], [10.182, 8.665, 12.583], [5.412, 8.695, 6.384], [7.575, 3.194, 5.631], [3.51, 7.431, 12.038], [4.766, 0.18, 16.051], [4.577, 4.007, 10.436], [6.114, 8.404, 10.922], [7.915, 4.503, 12.548], [10.213, 4.058, 9.909], [4.936, 7.294, 7.127], [4.967, 4.65, 11.901], [1.131, 3.828, 10.642], [6.409, 2.52, 7.934], [6.594, 1.3, 8.995], [6.242, 6.45, 7.574], [2.178, 2.78, 9.884], [8.523, 5.543, 8.553], [9.125, 9.303, 11.482], [10.264, 0.127, 6.374], [8.532, 3.127, 11.911], [2.103, 5.11, 10.273], [7.595, 6.578, 15.532], [4.853, 3.596, 13.117], [5.049, 8.038, 12.107], [9.132, 2.937, 6.038], [0.816, 5.0, 5.962], [6.099, 10.469, 8.184], [2.845, 8.085, 10.675], [6.217, 2.586, 6.308], [9.75, 4.507, 8.427], [2.298, 7.784, 13.093], [9.269, 3.171, 7.642], [0.504, 5.069, 7.56], [4.152, 6.164, 6.25], [0.719, 6.55, 5.397], [5.032, 9.358, 10.057], [3.755, 4.588, 6.481], [1.048, 3.45, 12.214], [2.544, 9.824, 8.555], [3.454, 4.271, 8.044], [9.162, 0.418, 11.679], [7.463, 6.754, 8.566], [6.562, 5.01, 11.803], [7.512, 8.957, 11.58], [3.888, 0.28, 6.561], [4.923, 3.544, 5.982], [3.584, 8.832, 9.449], [9.679, 10.195, 7.837], [1.525, 0.562, 20.206], [2.727, 2.406, 22.651], [0.001, 2.398, 22.845], [4.131, 7.648, 23.141], [2.759, 0.649, 24.602], [8.011, 0.65, 24.602], [9.246, 5.615, 14.799], [4.086, 9.487, 18.961], [10.495, 5.894, 22.85], [8.005, 4.149, 24.616], [9.03, 4.132, 20.85], [3.804, 3.933, 21.051], [0.199, 6.907, 14.542], [6.125, 2.545, 19.099], [9.378, 4.145, 23.141], [2.755, 4.146, 24.611], [0.32, 0.643, 24.66], [1.296, 7.942, 19.854], [2.719, 5.892, 22.653], [5.322, 6.857, 14.299], [7.968, 5.892, 22.655], [7.803, 5.826, 20.596], [7.978, 2.408, 22.655], [0.002, 9.393, 22.842], [5.963, 3.657, 16.233], [3.061, 4.435, 16.475], [1.469, 2.397, 24.233], [8.008, 7.646, 24.606], [6.758, 7.632, 20.665], [5.567, 7.652, 24.671], [2.787, 9.378, 20.527], [2.513, 2.494, 16.748], [0.897, 3.389, 20.023], [4.851, 1.199, 14.848], [4.131, 4.149, 23.14], [6.72, 2.4, 24.238], [5.248, 9.397, 22.849], [9.369, 6.063, 19.154], [3.95, 0.723, 20.915], [6.514, 4.195, 20.974], [1.215, 5.371, 18.101], [3.56, 2.59, 18.84], [9.264, 7.59, 21.01], [0.317, 7.646, 24.665], [6.988, 5.174, 16.873], [5.571, 0.649, 24.663], [9.383, 7.644, 23.138], [5.564, 4.149, 24.669], [6.039, 2.738, 14.416], [4.137, 0.651, 23.137], [2.756, 7.645, 24.608], [6.715, 5.898, 24.241], [5.252, 2.401, 22.848], [7.699, 2.396, 20.516], [5.244, 5.9, 22.854], [7.857, 9.387, 20.536], [2.726, 9.396, 22.652], [10.075, 4.119, 18.724], [5.044, 4.145, 19.575], [0.172, 4.105, 14.757], [1.468, 9.393, 24.233], [0.785, 2.542, 17.569], [7.978, 9.396, 22.653], [2.42, 2.395, 20.612], [0.314, 4.144, 24.667], [9.388, 0.645, 23.135], [6.718, 9.397, 24.235], [3.956, 7.83, 20.988], [9.013, 0.716, 20.954], [1.464, 5.893, 24.237], [7.157, 8.833, 18.413], [4.896, 0.879, 19.022], [2.488, 7.41, 16.827], [0.728, 2.845, 13.846], [7.501, 9.847, 17.053], [3.623, 0.8, 17.055], [5.21, 7.606, 19.128], [8.855, 2.518, 18.876], [6.029, 0.437, 17.151], [8.936, 4.702, 16.851], [4.736, 9.118, 15.689], [5.918, 7.69, 15.489], [10.361, 7.767, 17.412], [9.552, 9.276, 19.306], [10.215, 7.69, 19.392], [8.912, 0.177, 17.156], [9.942, 1.745, 13.655], [6.57, 5.519, 18.86], [1.988, 2.185, 14.809], [7.616, 4.157, 14.149], [1.122, 8.592, 16.6], [7.345, 9.074, 15.577], [5.494, 6.801, 16.915], [10.336, 0.851, 18.842], [1.027, 9.198, 14.927], [2.68, 5.77, 17.477], [3.847, 5.729, 18.765], [1.302, 9.928, 17.515]]}, "structure_after_r2SCAN": {"cell_angstrom": [10.5, 10.5, 30.0], "elements": "O Si O O Si O O O O O O O Si Si O O Si Si O O Si O O O O O O Si Si O Si Si O Si Si Si O Si O O O Si Si O O O O O Si Si O O Si Si O O O O O O Si O O O O Si O O O O Si O O O O Hf O O Hf O O O O O O O Hf O O O O O O Hf O O O O Hf O O O Hf Hf O O Hf Hf O O O O O O O O Hf O Hf O Hf Hf O Hf O Hf O Hf O Hf Hf O Hf O O Hf O Hf Hf O O Hf O Hf O V V O Y O O O O V O O V O O O O O V O O Y O V O O", "tags": "11101010001001110000010010011111101100010101111100010010000101001011001012222211221111222121212211221211112221111112122212222121211121212221121111111111111111111111111111", "positions_angstrom": [[3.927, 5.779, 11.93], [0.762, 7.953, 13.596], [8.95, 5.505, 12.731], [10.174, 3.996, 5.33], [8.566, 1.506, 12.523], [6.128, 1.006, 5.807], [6.974, 1.324, 10.452], [4.032, 7.667, 8.431], [0.287, 7.834, 7.645], [8.171, 8.088, 7.995], [7.262, 1.277, 13.412], [9.475, 1.37, 5.721], [5.433, 10.312, 6.702], [3.15, 3.965, 9.569], [9.698, 8.709, 10.008], [6.356, 0.072, 19.945], [9.619, 8.668, 8.395], [2.504, 10.096, 6.963], [2.319, 4.42, 5.708], [2.261, 8.677, 6.161], [0.765, 8.012, 6.101], [6.686, 7.164, 9.958], [1.303, 0.606, 6.59], [10.314, 9.224, 5.49], [10.15, 8.517, 12.538], [5.412, 8.695, 6.384], [7.575, 3.194, 5.631], [3.503, 7.341, 11.98], [4.616, -0.072, 15.812], [4.529, 3.828, 10.378], [6.093, 8.373, 10.922], [7.874, 4.343, 12.473], [10.175, 4.039, 9.907], [4.936, 7.294, 7.127], [4.948, 4.523, 11.802], [1.09, 3.719, 10.596], [6.409, 2.52, 7.934], [6.594, 1.3, 8.995], [6.242, 6.45, 7.574], [2.101, 2.694, 9.768], [8.523, 5.543, 8.553], [9.118, 9.204, 11.458], [10.264, 0.127, 6.374], [8.535, 2.991, 11.844], [2.078, 4.998, 10.289], [7.468, 6.379, 15.411], [4.786, 3.479, 13.016], [5.022, 7.996, 12.1], [9.132, 2.937, 6.038], [0.816, 5.0, 5.962], [6.099, 10.469, 8.184], [2.833, 8.06, 10.657], [6.217, 2.586, 6.308], [9.75, 4.507, 8.427], [2.264, 7.584, 13.033], [9.269, 3.171, 7.642], [0.504, 5.069, 7.56], [4.152, 6.164, 6.25], [0.719, 6.55, 5.397], [5.023, 9.342, 10.065], [3.755, 4.588, 6.481], [1.008, 3.265, 12.14], [2.544, 9.824, 8.555], [3.454, 4.271, 8.044], [9.197, 0.313, 11.616], [7.463, 6.754, 8.566], [6.545, 4.842, 11.682], [7.501, 8.901, 11.576], [3.888, 0.28, 6.561], [4.923, 3.544, 5.982], [3.576, 8.827, 9.448], [9.679, 10.195, 7.837], [1.308, 0.26, 20.042], [2.493, 2.131, 22.446], [-0.233, 2.122, 22.641], [3.897, 7.372, 22.936], [2.525, 0.374, 24.397], [7.777, 0.374, 24.398], [9.171, 5.447, 14.735], [3.864, 9.207, 18.742], [10.261, 5.619, 22.645], [7.771, 3.873, 24.412], [8.821, 3.865, 20.63], [3.588, 3.64, 20.84], [0.134, 6.752, 14.484], [5.899, 2.258, 18.928], [9.144, 3.869, 22.936], [2.521, 3.871, 24.407], [0.086, 0.367, 24.456], [1.095, 7.641, 19.665], [2.484, 5.616, 22.449], [5.221, 6.55, 14.127], [7.734, 5.617, 22.451], [7.596, 5.573, 20.399], [7.744, 2.133, 22.451], [-0.232, 9.117, 22.637], [5.798, 3.395, 16.091], [2.878, 4.187, 16.298], [1.235, 2.122, 24.029], [7.774, 7.37, 24.402], [6.536, 7.362, 20.457], [5.332, 7.377, 24.466], [2.579, 9.092, 20.318], [2.341, 2.252, 16.634], [0.658, 2.998, 19.815], [4.776, 0.943, 14.613], [3.897, 3.873, 22.936], [6.486, 2.125, 24.033], [5.014, 9.122, 22.644], [9.179, 5.804, 18.967], [3.744, 0.442, 20.7], [6.303, 3.936, 20.784], [1.036, 5.086, 17.957], [3.339, 2.298, 18.62], [9.035, 7.325, 20.806], [0.082, 7.37, 24.461], [6.817, 4.93, 16.69], [5.337, 0.373, 24.459], [9.149, 7.368, 22.933], [5.33, 3.873, 24.465], [5.936, 2.524, 14.27], [3.903, 0.375, 22.932], [2.522, 7.37, 24.404], [6.481, 5.622, 24.036], [5.018, 2.126, 22.643], [7.479, 2.118, 20.311], [5.01, 5.625, 22.65], [7.655, 9.103, 20.331], [2.491, 9.12, 22.448], [9.864, 3.84, 18.557], [4.85, 3.872, 19.393], [0.144, 3.972, 14.686], [1.234, 9.117, 24.028], [0.573, 2.256, 17.349], [7.743, 9.12, 22.449], [2.224, 2.084, 20.419], [0.08, 3.869, 24.462], [9.154, 0.369, 22.931], [6.484, 9.122, 24.03], [3.744, 7.553, 20.778], [8.784, 0.453, 20.751], [1.23, 5.617, 24.033], [6.985, 8.552, 18.189], [4.696, 0.582, 18.803], [2.333, 7.153, 16.704], [0.658, 2.687, 13.771], [7.343, 9.584, 16.846], [3.453, 0.529, 16.796], [5.002, 7.339, 18.922], [8.618, 2.253, 18.665], [5.861, 0.163, 16.942], [8.773, 4.466, 16.692], [4.58, 8.855, 15.459], [5.763, 7.425, 15.317], [10.174, 7.513, 17.228], [9.366, 9.014, 19.131], [10.019, 7.421, 19.177], [8.751, -0.084, 16.958], [9.85, 1.61, 13.638], [6.391, 5.245, 18.661], [1.927, 1.973, 14.648], [7.525, 3.971, 14.053], [0.983, 8.341, 16.474], [7.171, 8.842, 15.356], [5.299, 6.523, 16.722], [10.139, 0.606, 18.677], [0.998, 9.039, 14.834], [2.494, 5.502, 17.319], [3.662, 5.458, 18.599], [1.15, 9.642, 17.431]]}, "run_times": ["melt and quench of 2 cells with the learned potential PET-MAD, 64 runs (170 atoms): 2,615 to 6,395 s each on 4 vCPUs (AMD EPYC, Intel Xeon).", "r²SCAN relaxation, 128 runs (170 atoms): 99 to 728 s each on 16 vCPUs (AMD EPYC, Intel Xeon).", "HSE06 single point, 4 runs (170 atoms): 606 to 1,028 s each on 16 vCPUs (AMD EPYC, Intel Xeon)."]}